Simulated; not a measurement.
{"formula": "VS3O9", "space_group": "Cc", "property": "band gap and magnetic moments under pressure", "method": {"name": "r²SCAN+U (U = 1 eV on V), from cells of slightly less and more volume with the shape and atoms relaxed, at 0 K", "program": "dft", "known_error": "In our tests of r²SCAN on nine mostly stiff crystals without moments, the gap's dE/d ln V was on average 1.0 eV from the measured one and its dE/dP 7 meV per GPa, though a soft crystal's error per GPa can be many times that, and those tests say nothing of a magnet's slopes."}, "notes": ["The remaining notes are on the crystal's structure and ground state.", "In our tests on oxides, the gap in r²SCAN with a U missed measured ones by 0.5 eV on average, and was about as often too wide as too narrow.", "r²SCAN+U can choose the wrong magnetic order, or give one to a crystal that really has none."], "structure": {"cell": {"a": 13.334, "b": 6.692, "c": 9.607, "beta": 123.07}, "sites": [["V", "4a", 0, 0.2041, 0], ["S", "4a", 0.0455, 0.3383, 0.69], ["S", "4a", 0.2701, 0.0141, 0.7723], ["S", "4a", 0.3598, 0.3688, 0.7019], ["O", "4a", 0.0391, 0.3175, 0.8369], ["O", "4a", 0.0508, 0.4529, 0.1471], ["O", "4a", 0.1562, 0.0227, 0.1167], ["O", "4a", 0.2646, 0.1447, 0.8861], ["O", "4a", 0.2402, 0.4299, 0.5831], ["O", "4a", 0.3333, 0.1731, 0.3425], ["O", "4a", 0.3556, 0.123, 0.7208], ["O", "4a", 0.4132, 0.4431, 0.8709], ["O", "4a", 0.4462, 0.388, 0.6548]], "relaxed_in": "r²SCAN+U (U = 1 eV on V)", "starting_structure": "a calculated one from the Alexandria database"}, "values": {"gap_slope_with_pressure_meV_per_GPa": null, "gap_slope_with_log_volume_eV": null, "least_direct_gap_slope_with_log_volume_eV": null, "log_moment_slope_with_log_volume": null, "hydrostatic_bulk_modulus_GPa": null}, "ground_state": {"method": "r²SCAN+U", "program": "dft", "energy_above_hull_meV_per_atom": 89, "band_gap_eV": 1.07, "magnetic_order": "antiferromagnetic"}, "notes_on_the_results": {"notes": ["Under pressure the structure rearranges, with atoms moving by up to 0.14 Å, so the numbers that follow may be far off, and don't count as results. With 2% less and more volume (steps of 0.02 in ln V), and the shape and atoms relaxed, in the same magnetic order, the pressure changes by +0.46 and −0.56 GPa, which is a bulk modulus of 25.4 GPa. Each 1% of volume changes a by 0.32%, b by −0.44% and c by 0.83%, and the angles too. The r²SCAN+U gap changes by +1 meV when squeezed and by −11 meV when stretched. Those make no single slope, as the bottom of the conduction bands moves to another k-point when stretched. The squeezed side alone gives a dE/d ln V of −0.06 eV and the stretched side −0.56, and neither counts as a result. The least direct gap changes by +4 meV when squeezed and by −8 meV when stretched, so its dE/d ln V is −0.29 eV and its dE/dP is 11.6 meV per GPa. The integral of the spin density's size, which is 0.23 μB per atom, changes by +0.06% when squeezed and by +0.10% when stretched, so d ln m/d ln V is 0.01."]}, "run_times": {"this_property": ["r²SCAN+U relaxation in a fixed cell, 9 runs (52 atoms, 60 k-points, spin-polarised): from 2.6 min (4 steps) to 6.9 min (9 steps) on 16 vCPUs (AMD EPYC), summing to 47 min.", "r²SCAN+U single point with band energies, 3 runs (52 atoms, 60 k-points, spin-polarised): from 3.1 min to 4.0 min (both of those: bands at 65 k-points) on 16 vCPUs, summing to 11 min.", "Together these used 16 vCPU-hours."]}}